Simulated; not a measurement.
{"formula": "BaZnGe", "space_group": "P6_3/mmc", "property": "Bader charges", "method": {"name": "r²SCAN, with Bader's analysis of the density", "program": "our DFT code", "known_error": "In our tests on over 100 crystals, our DFT code's and VASP's mean charges of an element differed by 0.01 e in the median, and by about 0.3 e at most, in perchlorates, where our DFT code's match a calculation with all the electrons."}, "notes": ["A Bader charge is not an oxidation state: in a salt it's usually smaller, and in an alloy it also counts how the atoms share the space.", "Our own script averages the atoms' charges, and gives any maximum of the density on a bond between two like atoms of a non-metal or metalloid to those atoms.", "Electrons between the atoms, as in an electride, count as an atom's unless the density has a maximum there.", "The remaining notes are on the crystal's structure and ground state.", "A crystal with this formula and space group has been made, but this one began from another, predicted structure, and needn't have the same arrangement of atoms."], "values": {"mean_charges_e": {"Ba": 1.26, "Zn": -0.11, "Ge": -1.16}, "mean_basin_volumes_Å3": {"Ba": 28.8, "Zn": 21.7, "Ge": 32.2}}, "structure": {"cell": {"a": 4.411, "c": 19.625}, "sites": [["Ba", "2a", 0, 0, 0], ["Ba", "2b", 0, 0, 0.25], ["Zn", "4f", "1/3", "2/3", 0.1247], ["Ge", "4f", "1/3", "2/3", 0.6247]], "relaxed_in": "r²SCAN", "starting_structure": "a calculated one from the Alexandria database"}, "ground_state": {"method": "r²SCAN", "program": "our DFT code", "energy_above_hull_meV_per_atom": 0, "magnetic_order": "none"}, "run_times": {"this_property": ["Our DFT code, r²SCAN single point with Bader charges (12 atoms, 363 k-points): 17 s on 4 vCPUs (AMD EPYC)."]}}